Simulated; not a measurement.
{"material": "NiAs₂ on ZnO(10-10)", "family": "contacts to zinc oxide and gallium oxide", "design": {"semiconductor": "ZnO", "face": "(10-10)", "contact": "NiAs2"}, "name": "NiAs₂ on ZnO(10-10)", "semiconductor": "ZnO", "semiconductor_face": "(10-10)", "contact": "NiAs2", "contact_structure": "relaxed from COD 9012572", "contact_space_group": "Pnnm", "spin": "none, so any magnetic order is left out", "terminating_element": null, "segregated_element": null, "method": "Periodic cells of alternating semiconductor and contact, each with two interfaces and its own orientation of the contact, which takes the strain. The learned potential PET-MAD chose each cell's endings and arrangement. Our DFT code then relaxed all but the semiconductor's middle in r²SCAN (PAW, 480 eV). A barrier joins r²SCAN's Fermi level to the bulk's HSE06 band edges through the electrostatic potential in that middle, with spin–orbit coupling in the valence edge. It and the interface energy are means of the cell's two interfaces. The interface energy is against the bulk semiconductor and the strained contact, whose strain energy is the learned potential's, at the chemical potentials given, which are in the middle of any range that is left free, and against the pure element for any added atoms. That with no reservoir has each cell at the potentials that favour it least, of those that the two crystals allow. A relaxation has settled once its forces are under 0.12 eV/Å and the next step promises under 0.03 eV, or once they are under 0.35 eV/Å and two steps have gained under 0.03 eV.", "check_against_measurements": {"summary": "This method failed its comparison with measurements on such contacts. Against published electron barriers of 28 contacts on ZnO and β-Ga₂O₃, it was 0.57 eV off (root mean square), and 0.28 eV too low on average. The difference between two contacts was 0.75 eV off, which is worse than the 0.25 eV of predicting none, as it makes barriers vary with the metal far more than measured ones do. Compounds and interface energies are unchecked. That comparison came before the search was made to favour stoichiometric faces, and a rerun of most of its cases was still worse than predicting none. The calculated gaps of ZnO and β-Ga₂O₃ are only 2.50 and 4.19 eV, against a measured 3.35 (as quoted in Allen's thesis, University of Canterbury, 2008) and 4.88 (as quoted by Mock et al., Physical Review B 96, 245205, 2017), so hole barriers are probably too low. So these values are this method's, and aren't known to be a real contact's.", "properties": {}}, "notes": ["with one cell, the barrier is that of the arrangement found, and another search could give a different one", "arsenic's chemical potential is against its layers as r²SCAN relaxed them, which lie much further apart than in grey arsenic", "every interface is clean and at 0 K; the search lets the outer 3 to 4 Å of each crystal mix, which for a reactive metal can take up most or all of the contact, as that may be only 11 Å thick", "the search is short and can miss the lowest arrangement, and the barriers have no image lowering or band bending", "the k-mesh is shifted to leave out the zone's centre, so states at a band's very edge aren't sampled; a negative barrier means that the Fermi level lies in the band, and its size is rough", "VASP supplied the band edges' small steps from the k-mesh to the true extrema, and the spin–orbit shift", "in choosing the cells, any more or less O than a stoichiometric face has was priced at whichever end of the semiconductor's range of chemical potentials favours it least"], "electron_barrier_eV": 0.53, "hole_barrier_eV": 1.97, "hse06_band_gap_eV": 2.5, "interface_energy_J_per_m2": 1.52, "interface_energy_with_no_reservoir_J_per_m2": 1.62, "values_are": "means over the cells", "cells_without_a_result": 0, "barrier_standard_error_eV": 0.27, "barrier_standard_error_is": "from the 0.27 eV by which such a contact's cells usually scatter", "chemical_potentials_against_the_elements_eV": {"Zn": -1.64, "O": -1.64, "Ni": -0.42, "As": -0.21}, "cells": [{"contact_face": "(010)", "contact_strains_percent": [4.9, -4.5], "area_angstrom2": 50.8, "formula": "As27Ni15O48Zn48", "electron_barrier_eV": 0.53, "hole_barrier_eV": 1.97, "interface_energy_J_per_m2": 1.52, "rough_electron_barriers_at_the_semiconductors_upper_and_lower_faces_from_the_field_in_its_middle_eV": [0.43, 0.63], "k_mesh": [4, 4, 1], "largest_force_eV_per_angstrom": 0.102, "relaxation_settled": true, "thickest_mixed_layer_angstrom": 0.0, "contact_atoms": 42, "contact_atoms_over_3.6_angstrom_from_the_semiconductors": 29, "structure_from_the_learned_potential": {"lattice_angstrom": [[3.239, 5.226, 0.0], [-6.478, 5.226, 0.0], [-2.375, 0.822, 36.462]], "species": ["As", "As", "As", "As", "As", "As", "Ni", "Ni", "Ni", "As", "As", "As", "Ni", "Zn", "O", "Zn", "O", "Zn", "O", "O", "O", "Zn", "O", "Zn", "Zn", "Zn", "Zn", "O", "Zn", "O", "O", "O", "O", "O", "Zn", "Zn", "Zn", "Zn", "O", "Zn", "O", "Zn", "O", "Zn", "O", "Zn", "O", "Zn", "O", "Zn", "O", "Zn", "O", "Zn", "O", "Zn", "O", "Zn", "O", "Zn", "O", "Zn", "O", "Zn", "O", "Zn", "O", "Zn", "O", "Zn", "O", "Zn", "O", "Zn", "O", "Zn", "O", "Zn", "O", "Zn", "O", "Zn", "O", "Zn", "O", "Zn", "Zn", "Zn", "O", "O", "O", "Zn", "O", "O", "O", "Zn", "Zn", "O", "Zn", "Zn", "O", "Zn", "O", "O", "Zn", "Zn", "O", "O", "Zn", "Ni", "Ni", "As", "As", "As", "As", "As", "As", "Ni", "Ni", "Ni", "As", "As", "As", "As", "As", "As", "Ni", "Ni", "Ni", "As", "As", "As", "As", "As", "As", "Ni", "Ni", "Ni"], "cartesian_positions_angstrom": [[-0.692, 2.929, -15.441], [-1.744, 6.453, -15.389], [-2.842, 9.923, -15.306], [-4.559, 7.218, -14.035], [1.007, 5.51, -13.93], [-3.297, 3.94, -13.872], [-0.784, 6.93, -13.355], [0.166, 3.318, -13.356], [-5.189, 5.182, -13.156], [-1.396, 4.838, -12.579], [-0.564, 1.221, -12.338], [-2.267, 8.284, -12.155], [-4.469, 7.722, -11.874], [-4.843, 5.38, -10.471], [-1.681, 8.519, -10.333], [1.684, 5.342, -10.264], [1.638, 3.336, -10.218], [-1.636, 5.097, -10.169], [-1.643, 3.202, -10.028], [-3.256, 5.872, -9.378], [0.002, 5.838, -9.372], [-0.042, 7.807, -9.353], [0.104, 0.627, -9.298], [0.014, 2.619, -9.315], [-3.267, 7.843, -9.265], [-3.261, 5.199, -7.484], [0.012, 5.218, -7.466], [-3.291, 3.226, -7.476], [-3.212, 10.46, -7.437], [-3.233, 8.474, -7.438], [0.026, 3.248, -7.433], [-1.631, 5.832, -6.564], [1.626, 5.87, -6.552], [-4.835, 5.862, -6.519], [-1.632, 2.633, -6.565], [-4.855, 7.839, -6.5], [-1.627, 7.81, -6.505], [-1.62, 5.224, -4.67], [-1.622, 3.244, -4.683], [-4.856, 5.226, -4.653], [-1.621, 8.473, -4.662], [1.619, 5.246, -4.672], [1.622, 3.265, -4.653], [-3.239, 2.62, -3.74], [0.0, 5.866, -3.74], [-3.239, 7.846, -3.74], [-3.239, 5.866, -3.74], [0.0, 2.62, -3.74], [0.0, 0.64, -3.74], [0.0, 5.233, -1.87], [0.0, 3.253, -1.87], [-3.239, 5.233, -1.87], [-3.239, 3.253, -1.87], [0.0, 0.008, -1.87], [-3.239, 8.479, -1.87], [-1.619, 2.62, -0.935], [1.619, 5.866, -0.935], [-1.619, 7.846, -0.935], [-1.619, 5.866, -0.935], [1.619, 2.62, -0.935], [-4.858, 5.866, -0.935], [1.619, 5.233, 0.935], [1.619, 3.253, 0.935], [-1.619, 5.233, 0.935], [-1.619, 3.253, 0.935], [-4.858, 5.233, 0.935], [-1.619, 8.479, 0.935], [0.0, 2.62, 1.87], [0.0, 0.64, 1.87], [-3.239, 2.62, 1.87], [0.0, 5.866, 1.87], [-3.239, 7.846, 1.87], [-3.239, 5.866, 1.87], [0.0, 0.008, 3.74], [-3.239, 8.479, 3.74], [0.0, 5.233, 3.74], [0.0, 3.253, 3.74], [-3.239, 5.233, 3.74], [-3.239, 3.253, 3.74], [1.62, 2.623, 4.662], [-4.856, 5.868, 4.67], [-1.617, 2.613, 4.654], [1.618, 5.86, 4.678], [-1.622, 7.844, 4.656], [-1.62, 5.864, 4.67], [-1.629, 5.219, 6.523], [-4.841, 5.23, 6.528], [1.617, 5.232, 6.545], [-1.631, 8.473, 6.534], [1.62, 3.249, 6.543], [-1.606, 3.237, 6.536], [-0.003, 7.829, 7.402], [0.015, 0.618, 7.454], [-0.021, 5.854, 7.464], [-3.228, 5.858, 7.482], [0.014, 2.59, 7.45], [-3.247, 7.837, 7.46], [-3.245, 3.297, 9.275], [-3.159, 10.416, 9.325], [-0.06, 5.199, 9.327], [0.004, 3.235, 9.344], [-3.255, 5.29, 9.376], [-3.252, 8.439, 9.366], [1.618, 5.866, 10.013], [-1.641, 2.609, 10.103], [-1.593, 7.844, 10.153], [-4.862, 5.862, 10.279], [-1.609, 5.876, 10.316], [-4.882, 7.784, 10.355], [1.951, 6.004, 11.86], [-1.75, 6.412, 12.246], [0.28, 7.565, 12.427], [1.719, 3.776, 12.482], [-3.607, 4.948, 12.497], [-2.666, 8.154, 13.557], [-0.198, 1.138, 13.764], [-1.233, 4.705, 13.835], [-4.877, 4.984, 14.466], [0.55, 3.336, 14.507], [-0.513, 6.844, 14.543], [1.31, 5.551, 15.298], [-3.046, 3.794, 15.272], [-4.167, 7.176, 15.247], [-0.339, 2.91, 16.682], [-1.439, 6.399, 16.652], [-2.534, 9.846, 16.656], [-2.169, 4.205, 17.427], [-3.268, 7.663, 17.409], [2.148, 5.94, 17.446], [1.407, 3.736, 18.203], [0.322, 7.231, 18.162], [-4.011, 5.469, 18.165], [-1.289, 4.611, 19.563], [-2.37, 8.101, 19.565], [-0.235, 1.101, 19.6], [0.529, 3.314, 20.362], [-0.553, 6.79, 20.31], [-4.869, 5.087, 20.323]]}, "structure_relaxed_in_r2scan": {"lattice_angstrom": [[3.239, 5.226, 0.0], [-6.478, 5.226, 0.0], [-2.344, 0.816, 36.486]], "species": ["As", "As", "As", "As", "As", "As", "Ni", "Ni", "Ni", "As", "As", "As", "Ni", "Zn", "O", "Zn", "O", "Zn", "O", "O", "O", "Zn", "O", "Zn", "Zn", "Zn", "Zn", "O", "Zn", "O", "O", "O", "O", "O", "Zn", "Zn", "Zn", "Zn", "O", "Zn", "O", "Zn", "O", "Zn", "O", "Zn", "O", "Zn", "O", "Zn", "O", "Zn", "O", "Zn", "O", "Zn", "O", "Zn", "O", "Zn", "O", "Zn", "O", "Zn", "O", "Zn", "O", "Zn", "O", "Zn", "O", "Zn", "O", "Zn", "O", "Zn", "O", "Zn", "O", "Zn", "O", "Zn", "O", "Zn", "O", "Zn", "Zn", "Zn", "O", "O", "O", "Zn", "O", "O", "O", "Zn", "Zn", "O", "Zn", "Zn", "O", "Zn", "O", "O", "Zn", "Zn", "O", "O", "Zn", "Ni", "Ni", "As", "As", "As", "As", "As", "As", "Ni", "Ni", "Ni", "As", "As", "As", "As", "As", "As", "Ni", "Ni", "Ni", "As", "As", "As", "As", "As", "As", "Ni", "Ni", "Ni"], "cartesian_positions_angstrom": [[-0.711, 2.919, -15.46], [-1.762, 6.456, -15.397], [-2.861, 9.952, -15.306], [-4.604, 7.236, -14.06], [1.01, 5.512, -13.947], [-3.299, 3.936, -13.873], [-0.773, 6.946, -13.384], [0.128, 3.353, -13.389], [-5.215, 5.197, -13.158], [-1.42, 4.874, -12.575], [-0.598, 1.283, -12.331], [-2.246, 8.326, -12.145], [-4.465, 7.75, -11.886], [-4.827, 5.412, -10.5], [-1.672, 8.528, -10.334], [1.693, 5.344, -10.279], [1.657, 3.334, -10.21], [-1.63, 5.102, -10.162], [-1.634, 3.219, -9.958], [-3.254, 5.885, -9.372], [0.016, 5.835, -9.359], [-0.045, 7.799, -9.359], [0.12, 0.622, -9.304], [0.032, 2.616, -9.316], [-3.248, 7.856, -9.256], [-3.262, 5.195, -7.501], [0.018, 5.213, -7.475], [-3.298, 3.226, -7.464], [-3.205, 10.464, -7.451], [-3.228, 8.479, -7.424], [0.036, 3.247, -7.416], [-1.63, 5.827, -6.562], [1.632, 5.874, -6.551], [-4.83, 5.863, -6.514], [-1.632, 2.636, -6.577], [-4.848, 7.836, -6.497], [-1.625, 7.802, -6.502], [-1.62, 5.22, -4.679], [-1.623, 3.242, -4.678], [-4.856, 5.224, -4.66], [-1.621, 8.472, -4.652], [1.619, 5.248, -4.683], [1.623, 3.268, -4.642], [-3.239, 2.62, -3.74], [0.0, 5.866, -3.74], [-3.239, 7.846, -3.74], [-3.239, 5.866, -3.74], [0.0, 2.62, -3.74], [0.0, 0.64, -3.74], [0.0, 5.233, -1.87], [0.0, 3.253, -1.87], [-3.239, 5.233, -1.87], [-3.239, 3.253, -1.87], [0.0, 0.008, -1.87], [-3.239, 8.479, -1.87], [-1.619, 2.62, -0.935], [1.619, 5.866, -0.935], [-1.619, 7.846, -0.935], [-1.619, 5.866, -0.935], [1.619, 2.62, -0.935], [-4.858, 5.866, -0.935], [1.619, 5.233, 0.935], [1.619, 3.253, 0.935], [-1.619, 5.233, 0.935], [-1.619, 3.253, 0.935], [-4.858, 5.233, 0.935], [-1.619, 8.479, 0.935], [0.0, 2.62, 1.87], [0.0, 0.64, 1.87], [-3.239, 2.62, 1.87], [0.0, 5.866, 1.87], [-3.239, 7.846, 1.87], [-3.239, 5.866, 1.87], [0.0, 0.008, 3.74], [-3.239, 8.479, 3.74], [0.0, 5.233, 3.74], [0.0, 3.253, 3.74], [-3.239, 5.233, 3.74], [-3.239, 3.253, 3.74], [1.62, 2.62, 4.67], [-4.856, 5.867, 4.661], [-1.616, 2.61, 4.658], [1.617, 5.858, 4.668], [-1.623, 7.84, 4.66], [-1.62, 5.863, 4.661], [-1.628, 5.213, 6.524], [-4.843, 5.227, 6.53], [1.608, 5.225, 6.544], [-1.637, 8.473, 6.524], [1.615, 3.245, 6.542], [-1.612, 3.233, 6.528], [-0.01, 7.824, 7.407], [0.005, 0.614, 7.431], [-0.022, 5.851, 7.456], [-3.227, 5.86, 7.46], [0.007, 2.583, 7.459], [-3.249, 7.832, 7.468], [-3.258, 3.299, 9.26], [-3.18, 10.408, 9.312], [-0.06, 5.193, 9.335], [-0.021, 3.232, 9.335], [-3.256, 5.292, 9.369], [-3.249, 8.433, 9.36], [1.614, 5.855, 10.031], [-1.664, 2.6, 10.11], [-1.597, 7.838, 10.169], [-4.878, 5.876, 10.212], [-1.614, 5.878, 10.299], [-4.896, 7.785, 10.346], [1.925, 6.005, 11.896], [-1.733, 6.424, 12.273], [0.298, 7.626, 12.434], [1.695, 3.767, 12.481], [-3.608, 4.966, 12.506], [-2.688, 8.164, 13.531], [-0.188, 1.139, 13.792], [-1.217, 4.724, 13.874], [-4.877, 4.986, 14.488], [0.555, 3.333, 14.541], [-0.485, 6.866, 14.588], [1.327, 5.563, 15.31], [-3.022, 3.82, 15.302], [-4.145, 7.183, 15.254], [-0.32, 2.933, 16.716], [-1.431, 6.416, 16.685], [-2.529, 9.858, 16.673], [-2.153, 4.216, 17.44], [-3.261, 7.668, 17.428], [2.16, 5.956, 17.468], [1.422, 3.761, 18.215], [0.331, 7.24, 18.17], [-3.997, 5.459, 18.166], [-1.277, 4.604, 19.576], [-2.366, 8.088, 19.575], [-0.213, 1.104, 19.62], [0.541, 3.323, 20.365], [-0.536, 6.791, 20.297], [-4.852, 5.08, 20.319]]}}], "notes_on_the_results": {"notes": ["the search could add or remove atoms at the chemical potentials given, as if from a reservoir, and the interface energy includes what that gained; had the two crystals been their only source, with pure elements left over, the same cells would give 1.62 J/m², or less if those elements reacted in turn"]}, "run_times": ["structure search with the learned potential PET-MAD (138 atoms): 529 s on 16 vCPUs (AMD EPYC).", "r²SCAN relaxation in our DFT code (138 atoms): 107 s on 16 vCPUs (Intel Xeon).", "r²SCAN single point in our DFT code (138 atoms): 535 s on 16 vCPUs (AMD EPYC)."]}